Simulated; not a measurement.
{"formula": "ZnAl6", "space_group": "Cmcm", "property": "Bader charges", "method": {"name": "r²SCAN, with Bader's analysis of the density", "program": "our DFT code", "known_error": "In our tests on over 100 crystals, our DFT code's and VASP's mean charges of an element differed by 0.01 e in the median, and by about 0.3 e at most, in perchlorates, where our DFT code's match a calculation with all the electrons."}, "notes": ["Sites are numbered by element in the order of the structure's list, and are given only where an element's atoms differ by 0.05 e or more.", "A Bader charge is not an oxidation state: in a salt it's usually smaller, and in an alloy it also counts how the atoms share the space.", "Our own script averages the atoms' charges, and gives any maximum of the density on a bond between two like atoms of a non-metal or metalloid to those atoms.", "Electrons between the atoms, as in an electride, count as an atom's unless the density has a maximum there."], "values": {"mean_charges_e": {"Zn": -1.58, "Al": 0.26}, "charges_of_unlike_sites_e": {"Al1": 0.14, "Al2": 0.08, "Al3": 0.58}, "mean_basin_volumes_Å3": {"Zn": 21.1, "Al": 15.7}}, "structure": {"cell": {"a": 7.808, "b": 6.14, "c": 9.602}, "sites": [["Zn", "4c", 0, 0.0009, 0.25], ["Al", "8e", 0.1889, 0, 0], ["Al", "8f", 0, 0.356, 0.6056], ["Al", "8g", 0.1934, 0.3268, 0.25]], "relaxed_in": "r²SCAN", "starting_structure": "a calculated one from the Open Quantum Materials Database"}, "ground_state": {"method": "r²SCAN", "program": "our DFT code", "energy_above_hull_meV_per_atom": 107, "magnetic_order": "none"}, "run_times": {"this_property": ["Our DFT code, r²SCAN single point with Bader charges (14 atoms, 400 k-points): 14 s on 16 vCPUs (AMD EPYC)."]}}